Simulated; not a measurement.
{"formula": "NaIn2VF6", "space_group": "R-3m", "property": "magnetic ground state among collinear orders", "method": {"name": "r²SCAN+U (U = 1 eV on V)", "program": "dft", "known_error": "On oxides and halides with a U in our tests, it told rightly whether a magnet has a net moment or is an antiferromagnet in 158 of 184, missed measured ordered moments by 0.3 μB on average, and gave an order to 10 of 11 that really have none. Its competing phases and elements may have used any of our builds. Put on one zero, their energies agreed within 0.13 meV per atom in nine of ten, but about one magnetic run in fifty ended in another state."}, "notes": ["The moments are spins alone, and a site's is that within a sphere whose radius is about 0.4 of its atom's shortest bond.", "In our tests on five chlorides and bromides, the gap in r²SCAN with a U was up to 1.5 eV too narrow. We have tested no fluoride, whose gap may be several eV too narrow."], "caution": "Some of these results are doubtful; see the notes after them.", "structure": {"cell": {"a": 5.933, "c": 14.936}, "sites": [["Na", "3a", 0, 0, 0], ["In", "6c", 0, 0, 0.2425], ["V", "3b", 0, 0, 0.5], ["F", "18h", 0.157, 0.843, 0.5735]], "relaxed_in": "r²SCAN+U (U = 1 eV on V)", "starting_structure": "a calculated one from the Alexandria database"}, "values": {"magnetic_order": "ferromagnetic", "kind_of_order_is_decided_in_this_method": false, "net_moment_μB_per_formula_unit": 2.0, "magnetisation_T": 0.15, "site_moments_μB": {"V": 1.55}, "list_of_orders": [{"order": "spins opposed in 2/3 of the V–V pairs at 5.93 Å and 2/3 at 6.04 Å", "energy_meV_per_magnetic_atom": -0.1}, {"order": "spins opposed in 2/3 of the V–V pairs at 5.93 Å and 1/3 at 6.04 Å", "energy_meV_per_magnetic_atom": -0.1}, {"order": "spins opposed in none of the V–V pairs at 5.93 Å and all at 6.04 Å", "energy_meV_per_magnetic_atom": -0.1}, {"order": "parallel spins", "energy_meV_per_magnetic_atom": 0}]}, "ground_state": {"method": "r²SCAN+U", "program": "dft", "energy_above_hull_meV_per_atom": 50}, "notes_on_the_results": {"notes": ["By their coarse meshes of k-points, the list's energies can be several meV off.", "The lowest orders that were compared lie within 1 meV per magnetic atom of each other, so in this method the crystal would order only below about 10 K, if at all, unless other pairs of spins couple more strongly.", "The crystal's relaxation began in space group C2/m with 10 atoms in the primitive cell, and ended within 0.03 Å of the higher symmetry of space group R-3m.", "The magnetic order is undecided, since the lowest states are too close to rank with confidence. One of them has opposed spins and no net moment, and the values are for another.", "No state is clearly lower than this one, of those found from five collinear starts. The list's distances and energies, per V, are from rougher runs with fewer k-points, on the structure relaxed from parallel spins. With the two compared states relaxed and with the full k-points, the best other state lies 0.1 meV per V lower. That is so slight that parallel spins are shown by convention. The gap depends on the order: in r²SCAN+U and on the same k-points, another state, with opposed spins and no net moment, has a gap that is 0.07 eV wider. The list leaves out the state without moments, which lies at +2161.", "The electrons with a U may settle in several states, and this is the lowest that a search found in this cell."]}}